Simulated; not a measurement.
{"formula": "RbMgGaF6", "space_group": "Imma", "property": "refractive index and optical absorption", "method": {"name": "r²SCAN by independent particles, moved to HSE06's gap, without excitons, local fields, phonons or spin–orbit coupling", "program": "dft", "known_error": "In our tests on 54 crystals with direct gaps over 1.2 eV, it missed the refractive index measured below the gap by 3% on average, while Abbe numbers were about a quarter too high, and absorption near the edge was often only half the measured."}, "notes": ["The onsets rest on HSE06's gap, which is too narrow in such halides, and leave out excitons, which lower a real edge and so take back part of that error. In our tests on five, that gap lay from 1.5 eV under the measured edge of absorption to 0.3 above it.", "The remaining notes are on the crystal's structure and ground state.", "The gap of a halide in r²SCAN is typically 25 to 35% too narrow, by our tests."], "structure": {"cell": {"a": 7.149, "b": 7.233, "c": 10.163}, "sites": [["Rb", "4e", 0, 0.25, 0.6093], ["Mg", "4c", 0.25, 0.25, 0.25], ["Ga", "4a", 0, 0, 0], ["F", "4e", 0, 0.25, 0.3236], ["F", "4e", 0, 0.25, 0.9352], ["F", "16j", 0.1882, 0.0508, 0.1222]], "relaxed_in": "r²SCAN", "starting_structure": "a calculated one from the Alexandria database"}, "values": {"refractive_index_at_long_wavelengths": 1.4, "electronic_permittivity": 1.95, "refractive_index_at_589_nm": 1.4, "birefringence_at_long_wavelengths": 0.002, "birefringence_at_589_nm": 0.002, "abbe_number": 110, "onset_of_direct_absorption_at_1_per_μm_eV": 8.37, "onset_above_band_gap_eV": 0.4, "onset_of_direct_absorption_at_10_per_μm_eV": 9.33, "direct_absorption_at_589_nm_per_μm": 0, "efficiency_of_an_ideal_solar_cell_0.5_μm_thick_by_direct_absorption_percent": 0.0}, "ground_state": {"method": "r²SCAN", "program": "dft", "energy_above_hull_meV_per_atom": 0, "magnetic_order": "none"}, "notes_on_the_results": {"notes": ["Every transition is moved up by 1.39 eV, which makes the least direct gap 8.10 eV, as in HSE06. The band gap in HSE06 is 7.97 eV, and without phonons nothing is absorbed between the two.", "The transition across r²SCAN's least direct gap, at Γ, is forbidden or nearly so: its Kane energy 2|p|²/m is under 0.01 eV. The first transition at that point whose mean Kane energy is 1 eV or more lies 0.44 eV higher.", "Some polarisation reaches 1 per μm at 8.25 eV, and at 8.53 eV all of them do, a spread of 0.28 eV. By axis, it is first reached at 8.53 eV along a, 8.25 eV along b and 8.39 eV along c.", "Up to 15 eV, the mean ε₂, smoothed by 0.1 eV, has a peak of 1.2 at 13.5 eV."]}, "run_times": {"this_property": ["HSE06 single point with band energies (18 atoms, 3×3×3 k-mesh, bands at 6 k-points): 19 s on 16 vCPUs (Intel Xeon).", "r²SCAN single point with independent-particle optics (18 atoms, 4×4×4 k-mesh, 138 bands, k·p interpolation between the k-points): 1.8 min on 4 vCPUs (Intel Xeon).", "r²SCAN single point with independent-particle optics (18 atoms, 4×4×4 k-mesh, 1 k-point for the optics, 42 empty bands): 40 s on 4 vCPUs (Intel Xeon).", "Together these used 15 vCPU-minutes."]}}